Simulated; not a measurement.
{"formula": "C8H8BrClO", "space_group": "P2_1/c", "property": "refractive index and optical absorption", "method": {"name": "r²SCAN+rVV10 by independent particles, moved to HSE06's gap, without excitons, local fields, phonons or spin–orbit coupling", "program": "dft", "known_error": "In our tests on three crystals of molecules or rare-gas atoms the refractive index was 6 to 9% too high, partly because their relaxed cells are denser than the measured ones."}, "notes": ["Local fields, which are strong in a molecule or a molecular ion, would lower the index most along its bonds, and can halve the birefringence, though they hardly changed a carbonate's.", "The onsets rest on HSE06's gap, which is too narrow in such crystals, and leave out excitons, which lower a real edge and so take back much of that error, or reverse it. In our two tests, that gap lay 0.3 and 0.4 eV above the measured edge of absorption.", "The remaining notes are on the crystal's structure and ground state.", "In a crystal of molecules, the gap in r²SCAN+rVV10 was typically 35 to 45% narrower than by G₀W₀ in our tests."], "values": {"refractive_index_at_long_wavelengths": 1.75, "electronic_permittivity": 3.07, "refractive_index_at_589_nm": 1.79, "refractive_index_at_589_nm_by_polarisation": {"at 42° from c": 1.67, "along b": 1.75, "at 48° from a": 1.94}, "birefringence_at_long_wavelengths": 0.251, "birefringence_at_589_nm": 0.277, "abbe_number": 28, "onset_of_direct_absorption_at_1_per_μm_eV": 4.66, "onset_above_band_gap_eV": 0.26, "onset_of_direct_absorption_at_10_per_μm_eV": 4.82, "direct_absorption_at_589_nm_per_μm": 0, "efficiency_of_an_ideal_solar_cell_0.5_μm_thick_by_direct_absorption_percent": 0.0}, "structure": {"cell": {"a": 8.827, "b": 9.508, "c": 10.072, "beta": 96.23}, "sites": [["C", "4e", 0.0102, 0.1742, 0.4091], ["C", "4e", 0.0257, 0.067, 0.3186], ["C", "4e", 0.1264, 0.2, 0.5108], ["C", "4e", 0.1549, 0.5178, 0.8297], ["C", "4e", 0.2574, 0.117, 0.5214], ["C", "4e", 0.2704, 0.007, 0.4313], ["C", "4e", 0.3721, 0.2426, 0.1984], ["C", "4e", 0.474, 0.719, 0.2272], ["H", "4e", 0.0926, 0.7372, 0.0971], ["H", "4e", 0.1113, 0.2164, 0.0808], ["H", "4e", 0.1649, 0.6022, 0.7591], ["H", "4e", 0.284, 0.2445, 0.766], ["H", "4e", 0.3452, 0.1497, 0.1358], ["H", "4e", 0.3724, 0.5575, 0.9405], ["H", "4e", 0.3836, 0.725, 0.2923], ["H", "4e", 0.4691, 0.6184, 0.1755], ["O", "4e", 0.3779, 0.1362, 0.6158], ["Br", "4e", 0.4262, 0.6372, 0.5885], ["Cl", "4e", 0.1187, 0.5372, 0.3108]], "relaxed_in": "r²SCAN+rVV10", "starting_structure": "a measured one from the Crystallography Open Database"}, "ground_state": {"method": "r²SCAN+rVV10", "program": "dft", "energy_above_hull_meV_per_atom": 199, "magnetic_order": "none"}, "notes_on_the_results": {"notes": ["Every transition is moved up by 0.85 eV, which makes the least direct gap 4.40 eV, as in HSE06. That is also its band gap.", "The transition across r²SCAN+rVV10's least direct gap, at Γ, is forbidden or nearly so: its Kane energy 2|p|²/m is under 0.01 eV. The first transition at that point whose mean Kane energy is 1 eV or more lies 1.09 eV higher.", "Some polarisation reaches 1 per μm at 4.64 eV, and at 4.89 eV all of them do, a spread of 0.25 eV. The first polarisation lies at 13° from a and the last at 42° from c, 67° apart.", "Up to 11 eV, the mean ε₂, smoothed by 0.1 eV, has peaks of 5.4 at 5.6 eV, 2.3 at 6.1 eV and 3.5 at 6.6 eV.", "The remaining notes are on the crystal's structure and ground state.", "Its volume ends 7% smaller than in the measured structure from which it began. The calculation leaves out thermal and zero-point expansion."]}, "run_times": {"this_property": ["HSE06 single point with band energies (76 atoms, 8 k-points, bands at 4 k-points): 42 s on 32 vCPUs (Intel Xeon).", "r²SCAN+rVV10 single point with independent-particle optics (76 atoms, 24 k-points, 12-point k-mesh for the optics, 315 bands, k·p interpolation between the k-points): 95 s on 16 vCPUs (Intel Xeon).", "r²SCAN+rVV10 single point with independent-particle optics (76 atoms, 24 k-points, 1 k-point for the optics, 119 empty bands): 29 s on 16 vCPUs (Intel Xeon).", "Together these used 55 vCPU-minutes."]}}